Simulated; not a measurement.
{"formula": "Fe4O2(O3)(AsO4)3(O2)2", "space_group": "Cmm2", "property": "Bader charges", "method": {"name": "r²SCAN+U (U = 2.5 eV on Fe), with Bader's analysis of the density", "program": "our DFT code", "known_error": "In our tests on over 100 crystals, our DFT code's and VASP's mean charges of an element differed by 0.01 e in the median, and by about 0.3 e at most, in perchlorates, where our DFT code's match a calculation with all the electrons."}, "notes": ["Sites are numbered by element in the order of the structure's list, and are given only where an element's atoms differ by 0.05 e or more.", "A Bader charge is not an oxidation state: in a salt it's usually smaller, and in an alloy it also counts how the atoms share the space.", "Our own script averages the atoms' charges, and gives any maximum of the density on a bond between two like atoms of a non-metal or metalloid to those atoms.", "The remaining notes are on the crystal's structure and ground state.", "In our tests on oxides, the gap in r²SCAN with a U missed measured ones by 0.5 eV on average, and was about as often too wide as too narrow.", "r²SCAN+U can choose the wrong magnetic order, or give one to a crystal that really has none."], "caution": "The crystal's structure or ground state is in some doubt; see the notes after the results.", "structure": {"cell": {"a": 11.324, "b": 11.862, "c": 7.765}, "sites": [["Fe", "4d", 0.1924, 0, 0], ["Fe", "4e", 0, 0.1343, 0.2957], ["As", "2a", 0, 0, 0.6612], ["As", "4c", 0.25, 0.25, 0.1416], ["O", "2b", 0, 0.5, 0.2468], ["O", "4d", 0.092, 0, 0.1906], ["O", "4d", 0.1208, 0, 0.7855], ["O", "4d", 0.405, 0, 0.3306], ["O", "4e", 0, 0.1147, 0.5347], ["O", "4e", 0, 0.2393, 0.8838], ["O", "4e", 0, 0.3219, 0.7937], ["O", "8f", 0.1287, 0.2337, 0.2624], ["O", "8f", 0.2275, 0.3636, 0.0143]], "relaxed_in": "r²SCAN+U (U = 2.5 eV on Fe)", "starting_structure": "a calculated one from the Alexandria database"}, "values": {"mean_charges_e": {"Fe": 1.94, "As": 2.9, "O": -0.78}, "charges_of_unlike_sites_e": {"O1": 0.23, "O2": -1.0, "O3": -1.22, "O4": -0.12, "O5": -1.2, "O6": -0.06, "O7": 0.05, "O8": -1.21, "O9": -1.19}, "mean_basin_volumes_Å3": {"Fe": 9.5, "As": 7.7, "O": 16.7}}, "ground_state": {"method": "r²SCAN+U", "program": "our DFT code", "energy_above_hull_meV_per_atom": 107, "magnetic_order": "antiferromagnetic", "kind_of_order_is_decided_in_this_method": false}, "notes_on_the_results": {"notes": ["The basins leave out 21% of the cell, where the density is under 0.001 electrons per bohr³.", "The remaining notes are on the crystal's structure and ground state.", "The crystal's relaxation moved far from the starting structure.", "The crystal holds O₂ or O₃ units that are hardly reduced. They gain from oxygen's fitted energy without having reacted, so it looks more stable than it is.", "The magnetic order is undecided, since the lowest states are too close to rank with confidence."]}, "run_times": {"this_property": ["Our DFT code, r²SCAN+U single point with Bader charges (56 atoms, 54 k-points, spin-polarised): 3.4 min on 16 vCPUs (AMD EPYC)."]}}